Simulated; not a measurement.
{"formula": "MnGeTeO6", "space_group": "P312", "property": "Bader charges", "method": {"name": "r²SCAN+U (U = 1.7 eV on Mn), with Bader's analysis of the density", "program": "our DFT code", "known_error": "In our tests on over 100 crystals, our DFT code's and VASP's mean charges of an element differed by 0.01 e in the median, and by about 0.3 e at most, in perchlorates, where our DFT code's match a calculation with all the electrons."}, "notes": ["A Bader charge is not an oxidation state: in a salt it's usually smaller, and in an alloy it also counts how the atoms share the space.", "Our own script averages the atoms' charges, and gives any maximum of the density on a bond between two like atoms of a non-metal or metalloid to those atoms.", "The values leave out spin–orbit coupling.", "The remaining notes are on the crystal's structure and ground state.", "In our tests on oxides of divalent Mn or Ni, the gap in r²SCAN with a U was mostly too narrow, by up to 1.8 eV.", "r²SCAN+U can choose the wrong magnetic order, or give one to a crystal that really has none."], "values": {"mean_charges_e": {"Mn": 1.63, "Ge": 2.54, "Te": 3.43, "O": -1.27}, "mean_basin_volumes_Å3": {"Mn": 10.5, "Ge": 6.1, "Te": 8.5, "O": 12.9}}, "structure": {"cell": {"a": 5.012, "c": 4.697}, "sites": [["Mn", "1a", 0, 0, 0], ["Ge", "1d", "1/3", "2/3", 0.5], ["Te", "1f", "2/3", "1/3", 0.5], ["O", "6l", 0.0045, 0.3655, 0.7235]], "relaxed_in": "r²SCAN+U (U = 1.7 eV on Mn)", "starting_structure": "a calculated one from the Open Quantum Materials Database"}, "ground_state": {"method": "r²SCAN+U", "program": "our DFT code", "energy_above_hull_meV_per_atom": 0, "magnetic_order": "antiferromagnetic"}, "run_times": {"this_property": ["Our DFT code, r²SCAN+U single point with Bader charges (36 atoms, 128 k-points, spin-polarised): 2.1 min on 16 vCPUs (AMD EPYC)."]}}